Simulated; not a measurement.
{"formula": "SrNi5Sb2", "space_group": "Immm", "property": "relaxed structure and formation energy", "method": {"name": "r²SCAN", "program": "dft", "known_error": "On compounds other than oxides and halides in our tests, it missed measured formation enthalpies by 0.06 eV per atom and volumes by 1.6% on average. Its competing phases and elements may have used any of our builds. Put on one zero, their energies agreed within 0.13 meV per atom in nine of ten, but about one magnetic run in fifty ended in another state."}, "notes": ["The values with spin–orbit coupling rest on a further run, with no atom moved. All the others leave it out.", "The hull is built from a list of measured and predicted phases of these elements, in the same method. Most of those were relaxed by a learned potential and then loosely by DFT, which in a few left the potential's cell as it was.", "In our tests the cohesive energies of 22 transition metals missed by 0.4 eV per atom on average, and a compound carries its elements' errors in proportion.", "The states at the Fermi level are averaged over about 0.1 eV.", "A label such as Ni1 counts that element's sites, in the structure's order.", "Our list of phases has no other structure of this formula, so none was compared."], "structure": {"cell": {"a": 3.966, "b": 6.71, "c": 10.02}, "sites": [["Sr", "2a", 0, 0, 0], ["Ni", "2d", 0.5, 0, 0.5], ["Ni", "8l", 0, 0.1767, 0.375], ["Sb", "4j", 0.5, 0, 0.2554]], "relaxed_in": "r²SCAN", "before_relaxation": {"source": "a guess, made by putting other elements into a known structure and scaling its cell", "space_group": "Immm", "cell": {"a": 3.913, "b": 6.899, "c": 9.738}, "sites": [["Sr", "2a", 0, 0, 0], ["Ni", "2d", 0.5, 0, 0.5], ["Ni", "8l", 0, 0.1867, 0.3377], ["Sb", "4j", 0.5, 0, 0.2625]]}}, "values": {"formation_energy_eV_per_atom": -0.183, "energy_above_hull_meV_per_atom": 175, "cohesive_energy_eV_per_atom": 3.95, "band_gap_eV": 0.0, "states_at_fermi_level_per_eV_per_atom": 0.88, "unenhanced_sommerfeld_coefficient_mJ_per_K2_per_mol_of_atoms": 2.07, "density_g_per_cm3": 7.78, "volume_Å3_per_atom": 16.67, "magnetic_order": "none", "formation_energy_with_spin_orbit_eV_per_atom": -0.182, "band_gap_with_spin_orbit_eV": 0.0, "states_at_fermi_level_with_spin_orbit_per_eV_per_atom": 0.87, "dimensions_of_bonding": 3, "is_polar": false, "nearest_neighbours_Å": {"Ni–Ni": 2.37, "Ni–Sb": 2.45, "Sr–Ni": 3.19}, "neighbours": {"Sr": "10 Ni (8 at 3.19 and 2 at 3.36 Å) and 4 Sb at 3.24 Å", "Ni1": "2 Sb at 2.45 Å, 8 Ni at 2.63 Å and 2 Sr at 3.36 Å", "Ni2": "4 Ni (1 at 2.37, 1 at 2.50 and 2 at 2.63 Å), 3 Sb (1 at 2.53 and 2 at 2.60 Å) and 2 Sr at 3.19 Å", "Sb": "7 Ni (1 at 2.45, 2 at 2.53 and 4 at 2.60 Å) and 2 Sr at 3.24 Å"}, "shortest_distances_of_other_pairs_Å": {"Sb–Sb": 3.9, "Sr–Sr": 3.97}, "lowest_mixture_of_other_formulas": [{"formula": "Ni", "share_of_atoms": 0.475}, {"formula": "NiSb", "space_group": "P6_3/mmc", "share_of_atoms": 0.3, "formation_energy_eV_per_atom": -0.255, "structure_is_from": "the Materials Project"}, {"formula": "Sr5Sb4", "space_group": "Cmce", "share_of_atoms": 0.225, "formation_energy_eV_per_atom": -1.251, "structure_is_by_analogy": true}], "energy_above_that_mixture_meV_per_atom": 175}, "notes_on_the_results": {"notes": ["DFT reaches this structure both by itself and after a learned potential has taken the relaxation's first steps. No distortion of lower symmetry was looked for, except any that an order of spins or orbitals brings, so the crystal may be unstable against one.", "The formation energy is relative to fcc Sr (ferromagnetic in r²SCAN, unlike the real metal; the moments lower that metal by about 8 meV per Sr atom), ferromagnetic fcc Ni and rhombohedral Sb.", "No lower state came from starting with parallel or opposed spins."]}, "run_times": {"relaxation_and_ground_state": ["The learned potential PET-OMat, first guess at the structure, which DFT may not use (8 atoms): 9 s on 4 vCPUs (AMD EPYC).", "r²SCAN single point, 12 runs (8 atoms): from 8 s (324 k-points, light settings) to 41 s (288 k-points, spin-polarised, light settings) on 4 vCPUs (AMD EPYC), summing to 3.8 min.", "r²SCAN single point, 6 runs (spin-polarised, light settings): from 11 s to 25 s (both of those: 16 atoms, 144 k-points) on 16 vCPUs, summing to 1.7 min.", "r²SCAN relaxation (8 atoms, 300 k-points, 5 steps): 11 s on 16 vCPUs (AMD EPYC).", "r²SCAN relaxation (8 atoms, 135 k-points, 6 steps): 14 s on 4 vCPUs (AMD EPYC).", "r²SCAN single point with band energies (8 atoms, 320 k-points, bands at 286 k-points): 12 s on 16 vCPUs (AMD EPYC).", "r²SCAN single point with density of states (8 atoms, 135 k-points, 1,080-point k-mesh for the density of states): 22 s on 4 vCPUs (AMD EPYC).", "r²SCAN+SOC single point with density of states (8 atoms, 135 k-points, 1,080-point k-mesh for the density of states): 27 s on 16 vCPUs (AMD EPYC).", "Together these used 59 vCPU-minutes."]}}